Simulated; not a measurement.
{"formula": "Mg3Rh2Si", "space_group": "Fd-3m", "property": "relaxed structure and formation energy", "method": {"name": "r²SCAN", "program": "dft", "known_error": "On alloys and other crystals with few anions or none in our tests, it missed measured formation enthalpies by 0.05 eV per atom and volumes by 1.5% on average. Its competing phases and elements may have used any of our builds. Put on one zero, their energies agreed within 0.13 meV per atom in nine of ten, but about one magnetic run in fifty ended in another state."}, "notes": ["A learned potential took the relaxation's first steps, and DFT finished it. No distortion of lower symmetry was looked for, except any that an order of spins or orbitals brings, so the crystal may be unstable against one.", "The hull is built from a list of measured and predicted phases of these elements, in the same method. Most of those were relaxed by a learned potential and then loosely by DFT, which in a few left the potential's cell as it was.", "In our tests the cohesive energies of 22 transition metals missed by 0.4 eV per atom on average, and a compound carries its elements' errors in proportion.", "The states at the Fermi level are averaged over about 0.1 eV.", "The formation energy is relative to hcp Mg, fcc Rh and diamond Si.", "Our list of phases has no other structure of this formula, so none was compared."], "structure": {"origin_choice": 2, "cell": {"a": 11.556}, "sites": [["Mg", "48f", 0.4276, 0.125, 0.125], ["Rh", "32e", 0.2106, 0.2106, 0.2106], ["Si", "16c", 0, 0, 0]], "relaxed_in": "r²SCAN", "before_relaxation": {"source": "a guess, made by putting other elements into another crystal's structure, and relaxing or resizing it with learned potentials", "space_group": "Fd-3m", "origin_choice": 2, "cell": {"a": 11.539}, "sites": [["Mg", "48f", 0.4292, 0.125, 0.125], ["Rh", "32e", 0.2109, 0.2109, 0.2109], ["Si", "16c", 0, 0, 0]]}}, "values": {"formation_energy_eV_per_atom": -0.612, "energy_above_hull_meV_per_atom": 0, "cohesive_energy_eV_per_atom": 4.06, "band_gap_eV": 0.0, "states_at_fermi_level_per_eV_per_atom": 0.48, "unenhanced_sommerfeld_coefficient_mJ_per_K2_per_mol_of_atoms": 1.14, "density_g_per_cm3": 5.28, "volume_Å3_per_atom": 16.08, "magnetic_order": "none", "dimensions_of_bonding": 3, "is_polar": false, "nearest_neighbours_Å": {"Rh–Si": 2.52, "Mg–Rh": 2.71}, "neighbours": {"Mg": "4 Rh (2 at 2.71 and 2 at 2.87 Å), 2 Si at 2.90 Å and 8 Mg (4 at 3.01 and 4 at 3.23 Å)", "Rh": "3 Si at 2.52 Å, 6 Mg (3 at 2.71 and 3 at 2.87 Å) and 3 Rh at 2.80 Å", "Si": "6 Rh at 2.52 Å and 6 Mg at 2.90 Å [icosahedron]"}, "lowest_mixture_of_other_formulas": [{"formula": "Mg2Rh3Si", "space_group": "Cmmm", "share_of_atoms": 0.42, "formation_energy_eV_per_atom": -0.768, "structure_is_from": "Alexandria"}, {"formula": "Mg2RhSi", "space_group": "P6_3/mmc", "share_of_atoms": 0.386, "formation_energy_eV_per_atom": -0.585, "structure_is_from": "OQMD"}, {"formula": "Mg44Rh7", "space_group": "F-43m", "share_of_atoms": 0.193, "formation_energy_eV_per_atom": -0.228, "structure_is_from": "the Materials Project"}], "energy_above_that_mixture_meV_per_atom": -19}, "notes_on_the_results": {"notes": ["The relaxed crystal is itself among the listed phases, one built by analogy with a form of Ni₂Zn₃Si.", "No lower state came from starting with parallel or opposed spins."]}, "run_times": {"relaxation_and_ground_state": ["The learned potential PET-MAD, first guess at the structure, which DFT may not use (24 atoms): 7 s on 4 vCPUs (AMD EPYC).", "r²SCAN single point, 4 runs (24 atoms): from 12 s (5×5×5 k-mesh, light settings) to 20 s (3×3×3 k-mesh, spin-polarised) on 4 vCPUs (AMD EPYC), summing to 60 s.", "r²SCAN single point, 8 runs (spin-polarised, light settings): from 8 s (24 atoms, 5×5×5 k-mesh) to 24 s (48 atoms, 54 k-points) on 16 vCPUs (AMD EPYC), summing to 2.1 min.", "r²SCAN relaxation (24 atoms, 5×5×5 k-mesh, 5 steps): 11 s on 16 vCPUs (AMD EPYC).", "r²SCAN single point with band energies (24 atoms, 5×5×5 k-mesh, bands at 29 k-points): 10 s on 16 vCPUs (AMD EPYC).", "Together these used 44 vCPU-minutes."]}}